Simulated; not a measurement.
{"series": "added HX (0.8 per nm², or 1/8 for each (1×1) cell of the unreconstructed face), on Si(100)-(2×1), with one H on each dimer atom", "what_changes": "the halogen X", "about": "These values are gathered from the members' own records, and the series may have further members that aren't given here. A pair of members is compared in the methods that have both. The methods disagree on it if two put it in opposite orders, each by more than any stated margin, and it's otherwise too close to tell if one is within that margin. Signs are counted likewise. A percentage is null where the mean size is within the margin. Agreement between methods doesn't show that they're right.", "quantities": [{"quantity": "the mean energy of HX(g) → HX(surface, split or whole), in eV", "methods_and_checks": ["r²SCAN+rVV10, on the lowest structures that a search on learned potentials and DFT's relaxations found. A mean or a change counts from the starting surface. RPBE, rev-vdW-DF2 and HSE06 are single points on the r²SCAN+rVV10 structures and lattice, and of those only rev-vdW-DF2 has dispersion. The cell keeps the untreated lattice, so a modified layer can be strained. Energies have no zero-point, thermal or spin–orbit terms, and none is a barrier. Against measurements, r²SCAN+rVV10 overbound atoms on metals by a mean 12% of their bonds (28% for halogens), where RPBE erred by 5%, and its shifts of levels were off by 38%. Both missed our marks. No binding energy was checked on a semiconductor."], "members": [{"member": "F", "note": "Back bonds broken in the cell: 1. Added atoms that lie beneath a neighbour: 0. Still whole: 0 of the 1 HF.", "r²SCAN+rVV10": -1.25, "RPBE": -0.74, "rev-vdW-DF2": -1.15, "HSE06": -0.95}, {"member": "Cl", "note": "Back bonds broken in the cell: 1. Added atoms that lie beneath a neighbour: 0. Still whole: 0 of the 1 HCl.", "r²SCAN+rVV10": -1.05, "RPBE": -0.56, "rev-vdW-DF2": -1.02, "HSE06": -0.77}], "agreement": {"margin": 0.03, "all methods": {"on_each_member's_sign": {"agree": 2, "disagree": 0}, "on_each_pair's_order": {"agree": 1, "disagree": 0}}, "RPBE against r²SCAN+rVV10": {"on_each_member's_sign": {"agree": 2, "disagree": 0}, "on_each_pair's_order": {"agree": 1, "disagree": 0}, "mean_difference": 0.5, "mean_absolute_difference_as_percent_of_the_mean_size": 43.5, "mean_absolute_difference_in_changes_between_members_as_percent_of_their_mean_size": 10.0}, "rev-vdW-DF2 against r²SCAN+rVV10": {"on_each_member's_sign": {"agree": 2, "disagree": 0}, "on_each_pair's_order": {"agree": 1, "disagree": 0}, "mean_difference": 0.065, "mean_absolute_difference_as_percent_of_the_mean_size": 5.7, "mean_absolute_difference_in_changes_between_members_as_percent_of_their_mean_size": 35.0}, "HSE06 against r²SCAN+rVV10": {"on_each_member's_sign": {"agree": 2, "disagree": 0}, "on_each_pair's_order": {"agree": 1, "disagree": 0}, "mean_difference": 0.29, "mean_absolute_difference_as_percent_of_the_mean_size": 25.2, "mean_absolute_difference_in_changes_between_members_as_percent_of_their_mean_size": 10.0}}}, {"quantity": "the rise of the vacuum level over the slab's inside, in eV", "methods_and_checks": ["r²SCAN+rVV10, on the lowest structures that a search on learned potentials and DFT's relaxations found. A mean or a change counts from the starting surface. RPBE, rev-vdW-DF2 and HSE06 are single points on the r²SCAN+rVV10 structures and lattice, and of those only rev-vdW-DF2 has dispersion. The cell keeps the untreated lattice, so a modified layer can be strained. Energies have no zero-point, thermal or spin–orbit terms, and none is a barrier. Against measurements, r²SCAN+rVV10 overbound atoms on metals by a mean 12% of their bonds (28% for halogens), where RPBE erred by 5%, and its shifts of levels were off by 38%. Both missed our marks. No binding energy was checked on a semiconductor. A rebuilt layer's shift of levels depends on the structure that its search ended in, which all the methods share. In 76 such layers a second search moved it by a mean 22% (0.24 eV) in r²SCAN+rVV10, and by up to 2 eV, with a change of sign. It moved 78 plain overlayers' shifts by a mean 4%, and seven of those by 0.05 to 0.5 eV."], "members": [{"member": "F", "r²SCAN+rVV10": 0.16, "RPBE": 0.14, "rev-vdW-DF2": 0.15, "HSE06": 0.17}, {"member": "Cl", "r²SCAN+rVV10": 0.21, "RPBE": 0.2, "rev-vdW-DF2": 0.2, "HSE06": 0.22}], "agreement": {"margin": 0.03, "all methods": {"on_each_member's_sign": {"agree": 2, "disagree": 0}, "on_each_pair's_order": {"agree": 1, "disagree": 0}}, "RPBE against r²SCAN+rVV10": {"on_each_member's_sign": {"agree": 2, "disagree": 0}, "on_each_pair's_order": {"agree": 1, "disagree": 0}, "mean_difference": -0.015, "mean_absolute_difference_as_percent_of_the_mean_size": 8.1, "mean_absolute_difference_in_changes_between_members_as_percent_of_their_mean_size": 20.0}, "rev-vdW-DF2 against r²SCAN+rVV10": {"on_each_member's_sign": {"agree": 2, "disagree": 0}, "on_each_pair's_order": {"agree": 1, "disagree": 0}, "mean_difference": -0.01, "mean_absolute_difference_as_percent_of_the_mean_size": 5.4, "mean_absolute_difference_in_changes_between_members_as_percent_of_their_mean_size": 0.0}, "HSE06 against r²SCAN+rVV10": {"on_each_member's_sign": {"agree": 2, "disagree": 0}, "on_each_pair's_order": {"agree": 1, "disagree": 0}, "mean_difference": 0.01, "mean_absolute_difference_as_percent_of_the_mean_size": 5.4, "mean_absolute_difference_in_changes_between_members_as_percent_of_their_mean_size": 0.0}}}]}